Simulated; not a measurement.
{"material": "amorphous Ge₄₀Si₂₇Se₃₃", "nominal_atomic_percent": {"Ge": 40.0, "Se": 33.0, "Si": 27.0}, "how_its_cells_were_made": "A learned potential (a NEP) cooled 6 melts of about 100 atoms (starting temperature 1200 K) at 0.7 K/ps, under 0.3 GPa, and another, PET-MAD, annealed them. VASP, in r²SCAN+rVV10 without spin, then relaxed each glass's atoms and volume at 0 K. The melts were cooled under a load, which was chosen to bring six trial glasses near their measured densities. So fast a quench leaves more disorder than a real glass has, and the composition may really crystallise or unmix.", "cell": "Number 2 of 6. One cell's values scatter about the glass's.", "atoms_in_the_cell": {"Ge": 40, "Se": 33, "Si": 27}, "structure": {"method": "A learned potential's quench, last relaxed in r²SCAN+rVV10 by our DFT code.", "cubic_cell_side_angstrom": 13.531, "positions_angstrom": {"Ge": [[11.19, 9.79, 3.74], [5.75, 5.22, 8.68], [7.59, 6.83, 1.02], [7.59, 9.3, 3.85], [0.48, 12.63, 5.56], [4.29, 10.5, 10.05], [0.51, 9.3, 13.02], [4.73, 12.27, 8.25], [9.86, 2.85, 4.35], [3.06, 8.6, 6.1], [10.96, 8.32, 1.68], [7.57, 9.3, 1.36], [4.26, 10.82, 6.22], [9.7, 10.14, 7.73], [3.77, 5.77, 1.99], [12.71, 9.36, 10.96], [5.81, 6.72, 10.73], [5.72, 1.94, 1.71], [11.14, 7.54, 10.77], [0.42, 1.32, 10.96], [9.11, 6.75, 5.45], [12.97, 7.58, 7.28], [10.37, 5.23, 4.0], [3.86, 10.58, 12.54], [10.65, 7.8, 8.29], [10.75, 2.47, 13.43], [0.75, 8.25, 9.33], [10.04, 1.66, 2.17], [0.55, 4.78, 11.41], [5.88, 10.93, 0.41], [12.33, 6.1, 12.51], [9.53, 9.16, 5.4], [3.51, 0.59, 7.01], [3.65, 6.71, 11.88], [12.33, 12.6, 0.49], [4.91, 6.72, 6.54], [0.73, 7.44, 2.88], [5.52, 10.61, 4.07], [13.21, 0.69, 3.88], [0.68, 8.47, 5.24]], "Se": [[8.93, 4.82, 11.59], [9.14, 5.99, 7.7], [6.98, 13.04, 8.32], [2.74, 1.92, 11.21], [9.25, 1.52, 11.78], [2.86, 12.7, 5.13], [4.98, 12.1, 2.32], [9.9, 11.71, 3.16], [13.18, 5.17, 7.19], [10.21, 2.72, 8.22], [3.17, 5.38, 8.41], [12.9, 3.23, 9.99], [1.32, 10.74, 2.76], [2.39, 9.86, 8.59], [2.45, 12.44, 13.05], [6.25, 8.75, 7.41], [5.18, 1.89, 5.9], [1.68, 1.1, 2.57], [4.21, 8.56, 3.69], [10.06, 13.37, 6.34], [1.71, 2.09, 7.36], [8.0, 0.49, 1.64], [12.13, 10.73, 7.33], [6.54, 12.68, 12.4], [13.04, 4.11, 1.74], [5.83, 3.82, 13.37], [6.78, 3.58, 3.27], [11.26, 11.38, 10.76], [7.87, 9.99, 10.55], [6.89, 6.98, 4.44], [6.41, 2.92, 9.39], [2.91, 4.46, 3.82], [0.63, 12.88, 9.61]], "Si": [[3.69, 4.81, 13.36], [2.02, 6.29, 10.18], [11.66, 1.35, 7.07], [2.01, 3.38, 12.77], [9.62, 9.59, 0.17], [0.8, 11.31, 0.69], [13.0, 7.65, 0.78], [10.45, 11.63, 12.93], [6.78, 1.67, 7.51], [11.45, 13.29, 2.55], [9.13, 8.44, 11.72], [6.05, 8.87, 9.69], [7.73, 6.66, 12.18], [0.19, 0.37, 7.63], [6.09, 5.21, 1.85], [8.65, 13.27, 13.03], [2.83, 7.98, 1.94], [12.65, 4.73, 5.04], [0.76, 5.15, 3.44], [9.82, 6.15, 1.76], [2.78, 8.56, 13.17], [8.94, 1.88, 6.47], [12.79, 1.2, 13.09], [12.14, 2.46, 5.07], [0.75, 2.35, 0.93], [13.02, 10.49, 5.18], [10.46, 4.86, 13.32]]}}, "density": {"method": "The volume that VASP's r²SCAN+rVV10 gave after the learned potential's quench.", "known_error": "It was about 4% under the measured density in 32 chalcogenide glasses and films.", "g_per_cm3": 4.2}, "thermal_conductivity": {"method": "Calculated by the harmonic theory of Allen and Feldman, in r²SCAN+rVV10 without spin, by our plane-wave PAW DFT code. That relaxed the cell's atoms again at its volume, to 0.003 eV/Å, and found its force constants by perturbation theory, at 300 eV and Γ. They were interpolated to 4×4×4 wavevectors, with the long-ranged forces of the Born charges. A mode's diffusivity sums its couplings to the others by the heat flux, and we gave that sum's delta function a Gaussian's standard deviation of 0.58 meV, which is four spacings of the lower half of the modes. The modes have Bose–Einstein statistics, and the structure is frozen at every temperature. Anharmonicity, the long free paths of sound waves, any electrons' heat and a film's interfaces are left out.", "known_error": "It usually reads low, and it failed its check on changes. For about 35 chalcogenide glasses and films at room temperature, it gave a median of about 0.75 of the measured value, and 0.6 to 1.15 for eight in ten. Most bulk selenides read about 0.7, as did Ge₂Sb₂Te₅, the best-measured film, while one laboratory's films and two Te-rich glasses mostly read high. It followed the changes among bulk Ge–Ga–Se glasses, but among like tellurides it did worse than assuming none. Other temperatures are unchecked, and many such glasses soften or crystallise below 600 K.", "at_300_k_w_per_m_k": 0.25, "along_x_y_and_z_at_300_k_w_per_m_k": [0.27, 0.247, 0.232], "by_temperature_w_per_m_k": {"100 K": 0.209, "150 K": 0.231, "200 K": 0.241, "250 K": 0.247, "300 K": 0.25, "400 K": 0.253, "500 K": 0.254, "600 K": 0.255}}, "dielectric_response": {"method": "Perturbation theory in r²SCAN+rVV10 by our DFT code, on one shifted k-point, with the ions' part from the harmonic modes at Γ. One soft mode can dominate that part in a cell.", "known_error": "These weren't checked against measurements, and defect levels in a quenched cell's gap can inflate them. In 99 chalcogenide cells the electronic constant was a median 6% above that of a method in VASP, and the static one 9%. In this cell, the program warned that the k-points may be too few for this response.", "electronic_dielectric_constant": 11.5, "static_dielectric_constant": 16.3, "mean_born_charges_e": {"Ge": 0.86, "Se": -1.86, "Si": 0.99}}, "run_times": ["r²SCAN+rVV10 relaxation, perturbation theory with a field and Allen–Feldman sums in our DFT code (100 atoms): 687 s on 16 vCPUs (AMD EPYC)."]}